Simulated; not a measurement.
{"formula": "AgBiCo2F8", "space_group": "Cmmm", "property": "relaxed structure and formation energy", "method": {"name": "r²SCAN+U (U = 2.3 eV on Co)", "program": "dft", "known_error": "On oxides and halides with a U in our tests, it missed measured formation enthalpies by 0.03 eV per atom and volumes by 1% on average. Its competing phases and elements may have used any of our builds. Put on one zero, their energies agreed within 0.13 meV per atom in nine of ten, but about one magnetic run in fifty ended in another state."}, "notes": ["A learned potential took the relaxation's first steps, and DFT finished it. No distortion of lower symmetry was looked for, except any that an order of spins or orbitals brings, so the crystal may be unstable against one.", "The values with spin–orbit coupling rest on a further run, with no atom moved and the spins started along c. All the others leave it out. In our tests on four compounds of Pb, formation energies lay 0.12 eV per atom below measured enthalpies on average without the coupling, and 0.03 below with it.", "The hull is built from a list of measured and predicted phases of these elements, in the same method. Most of those were relaxed by a learned potential and then loosely by DFT, which in a few left the potential's cell as it was.", "The energies of the metals with a U, and of O₂, F₂ and Cl₂, each have a shift that is fitted to measured formation enthalpies.", "In our tests on fluorides of Cr and Co, the method favoured the metal's higher valence by about 0.2 eV per metal atom, which bears on the energy above the hull.", "A label such as F1 counts that element's sites, in the structure's order.", "The formation energy is relative to fcc Ag, rhombohedral Bi, Co's fitted energy and F₂'s fitted energy.", "Our list of phases has no other structure of this formula, so none was compared.", "Its gap is called direct or indirect in the zone of the magnetic cell, which is twice as large as the crystal's primitive cell and folds its bands.", "In our tests on five chlorides and bromides, the gap in r²SCAN with a U was up to 1.5 eV too narrow. We have tested no fluoride, whose gap may be several eV too narrow.", "With spin–orbit coupling a gap in r²SCAN+U is usually too narrow, so it needn't be nearer the real one than the gap without.", "r²SCAN+U can choose the wrong magnetic order, or give one to a crystal that really has none."], "caution": "Some of these results are doubtful; see the notes after them.", "structure": {"cell": {"a": 7.213, "b": 7.367, "c": 6.58}, "sites": [["Ag", "2a", 0, 0, 0], ["Bi", "2d", 0, 0, 0.5], ["Co", "4l", 0, 0.5, 0.2427], ["F", "4g", 0.3249, 0, 0], ["F", "4h", 0.3184, 0, 0.5], ["F", "8n", 0, 0.2279, 0.2685]], "relaxed_in": "r²SCAN+U (U = 2.3 eV on Co)", "before_relaxation": {"source": "a calculated one from the Alexandria database", "space_group": "Cmmm", "cell": {"a": 7.311, "b": 7.431, "c": 6.668}, "sites": [["Ag", "2a", 0, 0, 0], ["Bi", "2d", 0, 0, 0.5], ["Co", "4l", 0, 0.5, 0.2425], ["F", "4g", 0.3262, 0, 0], ["F", "4h", 0.317, 0, 0.5], ["F", "8n", 0, 0.2274, 0.2694]]}}, "values": {"formation_energy_eV_per_atom": -2.169, "energy_above_hull_meV_per_atom": 89, "band_gap_eV": 2.79, "gap_is_direct": false, "least_direct_gap_eV": 2.99, "density_g_per_cm3": 5.57, "volume_Å3_per_atom": 14.57, "magnetic_order": "antiferromagnetic", "kind_of_order_is_decided_in_this_method": true, "net_moment_μB_per_formula_unit": 0.0, "formation_energy_with_spin_orbit_eV_per_atom": -2.119, "band_gap_with_spin_orbit_eV": 2.41, "dimensions_of_bonding": 3, "is_polar": false, "nearest_neighbours_Å": {"Co–F": 2.01, "Bi–F": 2.27, "Ag–F": 2.34}, "neighbours": {"Ag": "6 F (2 at 2.34 and 4 at 2.44 Å) [AgF₆ octahedron]", "Bi": "6 F (4 at 2.27 and 2 at 2.30 Å) [BiF₆ octahedron, angles 84 to 96°]", "Co": "6 F (2 at 2.01, 2 at 2.04 and 2 at 2.14 Å) [CoF₆ octahedron, angles 75 to 104°]", "F1": "2 Co at 2.04 Å (103° apart) and 1 Ag at 2.34 Å", "F2": "2 Co at 2.14 Å and 1 Bi at 2.30 Å", "F3": "1 Co at 2.01 Å, 1 Bi at 2.27 Å and 1 Ag at 2.44 Å"}, "shortest_distances_of_other_pairs_Å": {"Co–Co": 3.19, "Ag–Bi": 3.29, "Ag–Co": 3.94, "Bi–Co": 3.98}, "lowest_mixture_of_other_formulas": [{"formula": "AgBi4F13", "space_group": "I-4", "share_of_atoms": 0.375, "formation_energy_eV_per_atom": -2.477, "structure_is_by_analogy": true}, {"formula": "CoF2", "space_group": "P4_2/mnm", "share_of_atoms": 0.312, "formation_energy_eV_per_atom": -2.363, "structure_is_from": "the Materials Project"}, {"formula": "AgCoF3", "space_group": "C2/c", "share_of_atoms": 0.312, "formation_energy_eV_per_atom": -1.889, "structure_is_from": "our own calculations"}], "energy_above_that_mixture_meV_per_atom": 89}, "notes_on_the_results": {"notes": ["Through its 6 F, Ag shares edges with 2 Bi, and corners with 8 Co. Through its 6 F, Bi shares edges with 2 Ag, and corners with 8 Co. Through its 6 F, Co shares edges with 2 Co, and corners with 4 Ag and 4 Bi.", "Occupations of the d shells' natural orbitals, out of 1 for each spin, with U = 2.3 eV on Co: Co, majority 1.00 × 4, 0.99 and minority 1.00, 0.99, 0.09, 0.08, 0.03.", "The electrons with a U may settle in several states, and this is the lowest that a search found in this cell."]}, "run_times": {"relaxation_and_ground_state": ["The learned potential PET-OMat, first guess at the structure, which DFT may not use (12 atoms): 8 s on 4 vCPUs (AMD EPYC).", "r²SCAN+U single point, 20 runs: from 7 s (12 atoms, 32 k-points, light settings) to 27 s (12 atoms, 240 k-points, spin-polarised) on 4 vCPUs (AMD EPYC), summing to 6.0 min.", "r²SCAN+U single point (24 atoms, 120 k-points, spin-polarised): 22 s on 16 vCPUs (AMD EPYC).", "r²SCAN+U search for the lowest filling of the orbitals, 2 runs (spin-polarised, light settings): 15 s (24 atoms, 8 k-points) and 3.1 min (12 atoms, 3×3×3 k-mesh) on 4 vCPUs (AMD EPYC).", "r²SCAN+U relaxation (12 atoms, 60 k-points, spin-polarised, 5 steps): 9 s on 16 vCPUs (AMD EPYC).", "r²SCAN+U single point with band energies, 4 runs (24 atoms, spin-polarised): from 11 s (3×3×3 k-mesh, bands at 14 k-points) to 26 s (120 k-points, bands at 13 k-points) on 16 vCPUs (AMD EPYC), summing to 75 s.", "r²SCAN+U+SOC single point with band energies, 2 runs (24 atoms, 3×3×3 k-mesh): 31 s (with a search for the band edges over many further k-points) and 35 s (bands at 14 k-points) on 16 vCPUs (AMD EPYC).", "Together these used 84 vCPU-minutes."]}}